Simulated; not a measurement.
{"formula": "TlMg(SO4)2", "space_group": "R-3", "property": "band gap", "method": {"name": "HSE06, without phonons or spin–orbit coupling, but for the values that name the coupling", "program": "our DFT code", "known_error": "We have no test on such magnets, and in our tests on 44 magnetic insulators of 3d metals HSE06 missed the measured gap by 0.7 eV on average."}, "notes": ["Whether the gap is direct is judged in the zone of the magnetic cell, which is twice as large as the crystal's primitive cell and folds its bands.", "That is with the moments along c, and is only an estimate, since a magnet's band edges may be other states in the two methods.", "The remaining notes are on the crystal's structure and ground state.", "r²SCAN can choose the wrong magnetic order, or give one to a crystal that really has none."], "caution": "The crystal's structure or ground state is in some doubt; see the notes after the results.", "structure": {"cell": {"a": 4.799, "c": 21.898}, "sites": [["Tl", "3a", 0, 0, 0], ["Mg", "3b", 0, 0, 0.5], ["S", "6c", 0, 0, 0.244], ["O", "6c", 0, 0, 0.313], ["O", "18f", 0.0311, 0.3854, 0.8906]], "relaxed_in": "r²SCAN", "starting_structure": "a calculated one from the Alexandria database"}, "values": {"band_gap_eV": 0.87, "gap_type": "indirect", "least_direct_gap_eV": 1.0, "band_gap_with_spin_orbit_eV": 0.86, "sizes_of_the_largest_moments_within_atomic_spheres_μB": {"Tl": 0.32}}, "ground_state": {"method": "r²SCAN", "program": "our DFT code", "energy_above_hull_meV_per_atom": 78, "band_gap_eV": 0.15, "band_gap_with_spin_orbit_eV": 0.14, "magnetic_order": "antiferromagnetic"}, "repeats": [{"of": "relaxation and ground state", "report": ["VASP relaxed TlMg(SO₄)₂ again in r²SCAN, from our DFT code's structure but with its own starting spins, with VASP's own PAW files and energies of the elements. Our DFT code's values are in brackets.", "It has space group R-3, with a = 4.803 Å (4.799 Å), c = 21.972 Å (21.898 Å), and no atom shifted by more than 0.021 Å within the cell.", "Formation energy: −1.643 eV per atom (−1.641).", "Volume: 12.19 Å³ per atom (12.13).", "Gap in HSE06: 0.00 eV (0.87).", "Gap in r²SCAN: 0.00 eV (0.15).", "Net moment: 0.73 μB per formula unit (0.00).", "Largest site moment: 0.20 μB (0.21).", "Magnetism: undecided, since the lowest states are too close to rank with confidence. One has opposed spins and no net moment, and the results here are for another, which is ferromagnetic, with a net moment of 0.73 μB per formula unit (μ₀M = 0.058 T). The moments within atomic spheres, whose radii are about 0.4 of each atom's shortest bond and so grow with it, are Tl 0.20, O1 0.13 μB.", "This is the lowest state found from five collinear starts. On the structure relaxed from parallel spins, rougher runs with fewer k-points give the states these energies in meV per magnetic atom, by the share of Tl–Tl pairs that are opposed: none at 4.80 Å and all at 7.83 Å, −0.2; parallel, 0; 2/3 at 4.80 Å and 2/3 at 7.83 Å, +1.6; 2/3 at 4.80 Å and 1/3 at 7.83 Å, +1.8. With each relaxed and with the full k-points, the best other state lies within 0.1 meV per magnetic atom of it. The list leaves out the state without moments, which lies at +8.1. The atoms that count as magnetic here are all of the Tl and 1/4 of the O.", "The second code searched the magnetic orders by itself, so its value may be for other orders than the first code's. It also counts other atoms as magnetic, so its value is given for each of those that the first counts."], "run_times": {"this_calculation": ["The learned potential PET-OMat, finite-difference Hessian to precondition DFT's relaxation, 4 runs: from 10 s to 14 s (both of those: 12 atoms) on 4 vCPUs (AMD EPYC), summing to 47 s."]}}, {"of": "a hybrid functional", "report": ["VASP repeated HSE06 on the ground state's structure, at the same band edges, and found a gap of 0.86 eV. It ran on a coarse k-mesh. Its gap is corrected by the change in our DFT code's from that mesh to a finer one, which is −0.01 eV and is included in that figure.", "Moments in HSE06: Tl 0.32 (0.21 before) μB, with a net moment of 0.00 μB per formula unit."], "run_times": {"this_calculation": ["Our DFT code, HSE06 single point with band energies (24 atoms, 6 k-points, bands at 3 k-points, spin-polarised): 30 s on 16 vCPUs (Intel Xeon)."]}}], "notes_on_the_results": {"notes": ["The gap with spin–orbit coupling is HSE06's, less the 0.01 eV that the coupling takes from the gap in r²SCAN on this structure.", "The coupling changes the ground state's gap by at most a third, and on average narrows its direct gaps by under a third of the least one, so the bands are taken not to be inverted by it.", "The remaining notes are on the crystal's structure and ground state.", "In its magnetic order, a distortion strains the crystal by up to 0.9% and shifts atoms by up to 0.07 Å, which is averaged out in the structure that is given.", "By the formula's charges, its Tl has a partly filled s shell, so in the real crystal those ions may split into two valences, and have no moments. In our tests the lowest forms of BaBiO₃, SrBiO₃ and BiO₂ had two Bi sites and no moments."]}, "run_times": {"this_property": ["Our DFT code, HSE06 single point with band energies, 3 runs (24 atoms, 30 k-points, spin-polarised): from 57 s (bands at 7 k-points) to 1.8 min (bands at 11 k-points) on 16 vCPUs (Intel Xeon), summing to 4.2 min."]}}